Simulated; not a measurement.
{"formula": "Cr2Ni3Pt4", "space_group": "C2/m", "property": "electric field gradients and quadrupole couplings", "method": {"name": "r²SCAN", "program": "our DFT code", "known_error": "These runs use our DFT code's usual PAW data, as the ground state did."}, "notes": ["The gradients are for atoms at rest. Vzz is the tensor's principal value of largest size. A coupling is the size of eQVzz/h, for the isotope's tabulated quadrupole moment Q (Stone, IAEA, INDC(NDS)-0833, 2021). A site's number counts its element's sites in the structure's order.", "Spin–orbit coupling is left out, which can move the gradients at and beside Pt. In our tests it moved some heavy elements' by next to nothing, and Bi's in Bi₂Se₃ by over half.", "The gradients are those of the magnetic state, whose order, uneven filling of the orbitals or slight distortion can give a site a gradient or an asymmetry that the structure's symmetry forbids. Where it makes a site's atoms differ, the largest is given. An NQR line leaves out the hyperfine field of that order, which would split it.", "The remaining notes are on the crystal's structure and ground state.", "r²SCAN puts the magnetic metals Cr, Fe and Co too low in energy beside many of their compounds, so one that has been made can seem unstable, most of all where that element is among its competing phases.", "r²SCAN can give a metal moments that are too large, or that the real one lacks, and can choose the wrong order."], "caution": "Some of these results are doubtful; see the notes after them.", "structure": {"cell": {"a": 8.356, "b": 3.798, "c": 7.934, "beta": 107.94}, "sites": [["Cr", "4i", 0.3275, 0, 0.7715], ["Ni", "2a", 0, 0, 0], ["Ni", "4i", 0.3366, 0, 0.4516], ["Pt", "4i", 0.0106, 0, 0.3364], ["Pt", "4i", 0.3357, 0, 0.1112]], "relaxed_in": "r²SCAN", "starting_structure": "a calculated one from the Alexandria database"}, "values": {"sites": {"Cr": {"Vzz_1e21_V_per_m2": 0.96, "asymmetry": 0.49, "isotope": "53Cr", "quadrupole_coupling_size_MHz": 3.47, "highest_NQR_line_MHz": 1.8}, "Ni1": {"Vzz_1e21_V_per_m2": 1.79, "asymmetry": 0.34, "isotope": "61Ni", "quadrupole_coupling_size_MHz": 7.0, "highest_NQR_line_MHz": 3.57}, "Ni2": {"Vzz_1e21_V_per_m2": -3.71, "asymmetry": 0.67, "isotope": "61Ni", "quadrupole_coupling_size_MHz": 14.5, "highest_NQR_line_MHz": 7.79}, "Pt1": {"Vzz_1e21_V_per_m2": -4.79, "asymmetry": 0.42, "Vzz_axis": "at 47° to its shortest bond (to Ni)"}, "Pt2": {"Vzz_1e21_V_per_m2": 7.44, "asymmetry": 0.21, "Vzz_axis": "at 46° to its shortest bond (to Ni)"}}}, "ground_state": {"method": "r²SCAN", "program": "our DFT code", "energy_above_hull_meV_per_atom": 53, "magnetic_order": "antiferromagnetic"}, "notes_on_the_results": {"notes": ["By Löwdin's projections in our DFT code, Pt1's d orbitals hold 8.98 electrons, and dxy + dx²−y² − (dxz + dyz)/2 − dz² is +0.02, with z along the axis of Vzz; Pt2's d orbitals hold 8.96 electrons, and dxy + dx²−y² − (dxz + dyz)/2 − dz² is −0.06, with z along the axis of Vzz. These counts move charge from anions to cations, so they compare only between sites with like neighbours, and to about 0.03 electron. A positive imbalance makes Vzz more positive, but uneven p orbitals, which aren't counted, often outweigh it.", "The gradient at Pt1 and Pt2 is what is left of large parts that cancel.", "The gradient at Ni1 and Ni2 is less sure than the known error says. In our repeats of gradients over 0.3 × 10²¹ V/m² that passed our other checks, our DFT code's and VASP's sizes differed by over a quarter at 17 of 48 sites of Ni, against 4% of the sites of most other elements.", "At Cr, Ni1 and Ni2, a coarser mesh of k-points may change the gradient by up to a quarter, or by 0.04 × 10²¹ V/m² where it is small.", "We haven't compared a gradient at Pt1 and Pt2 with measurement, so the known error doesn't cover it."]}, "run_times": {"this_property": ["Our DFT code, r²SCAN single point with electric field gradients (18 atoms, 792 k-points, spin-polarised): 4.2 min on 16 vCPUs (Intel Xeon).", "Our DFT code, r²SCAN single point with electric field gradients on a coarser k-mesh as a check (18 atoms, 378 k-points, spin-polarised): 56 s on 16 vCPUs (Intel Xeon).", "Our DFT code, r²SCAN single point (18 atoms, 400 k-points, spin-polarised): 1.8 min on 16 vCPUs (AMD EPYC).", "Together these used 1.8 vCPU-hours."]}}